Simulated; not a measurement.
{"film": "amorphous In₂O₃", "defect": "two H in an oxygen vacancy", "method": "Plane-wave PAW DFT in VASP 6.6.1, with the potentials In_d, Ga_d_GW, Zn, O and H, at 450 eV, in a periodic amorphous cell of about 72 metal atoms, made self-consistent at the one k-point (¼, ¼, ¼). Each run begins with a rough one in PBEsol, which in a charged cell gives a BRMIX warning, as it starts from neutral atoms. Every run is a single point at a structure that r²SCAN relaxed in our DFT code, in a cell that a learned potential had quenched. A defect's structure is a minimum from a search about one site. It needn't be the lowest there, nor its charge the stable one. The cell has one defect for about 100 O, and a uniform background cancels any charge. Its O are matched to the perfect film's by the least movement, which also names any vacant site, and a distance from the defect is from the nearest of that site and its H. r²SCAN and LAK are meta-GGAs, and HSE06 is a screened hybrid. A shift is a core electron's binding energy, as XPS sees it, less its element's mean in the perfect cell. An initial-state shift has no hole, and is that of the depth of r²SCAN's 1s level, for the metals too. A shift with the hole comes from the cost in total energy of taking an electron from one atom's O 1s, In 3d, Ga 2p or Zn 2p shell and out of the cell, while the valence electrons relax, without spin, and the atoms and the other core electrons are held. That cost less the 1s level's depth is set against its mean over eight O, or two atoms of that metal, drawn at random from the perfect cell, and the difference is added to the initial-state shift. A defect's cell is aligned with the perfect one on the levels of the half of the atoms that lie furthest from the defect. The atoms described are any hydroxyl's O, the nearest metal to any H on metal and, where electrons are trapped, the nearby metal or pair of metals whose spheres gain most s electrons in r²SCAN. Beside an H, those must also match the metals that hold the electrons in our DFT code. If that leaves no O or no metal, the most changed one is added, which is that within 4 Å whose 1s level the defect moves most, up or down. In, Ga and Zn count as bonded to O within 2.65, 2.35 and 2.5 Å, and to H within 2.45, 2.2 and 2.25, and H to O within 1.3.", "film's_making": "The film is modelled by 7 cubic, periodic and stoichiometric cells of 180 atoms, with no surface and no hydrogen of their own. A learned potential cooled each from a melt, at 30 K/ps from 1,900 to 700 K, at no pressure. Most compositions were cooled more slowly, but those like this one then tend to crystallise. 5 more of this film's cells were dropped for beginning to crystallise. r²SCAN relaxed the cells to zero pressure, though a cube keeps a shear stress of about 1 GPa, and aged them: it put a vacancy (neutral, and +2) or a proton at each O, or a hydride beside each metal atom, relaxed, undid that and relaxed again, and kept any form that was over 0.04 eV lower with no O–O or metal–metal bond. A wider search can still find lower ones. A sputtered or ALD film isn't made so, and its structure may differ.", "known_errors": "An initial-state shift can have the wrong sign beside a defect: in our first 450 or so defects, r²SCAN's hole added 0.4 to 1.0 eV at a hydroxyl, and took 0.3 to 1.0 eV from a metal with trapped electrons, 0.2 ± 0.1 from a hydride's metal and 0.1 ± 0.2 from an O beside a vacancy. Beside a charged defect that was alone, with no free carriers, the shifts would be roughly 0.2 eV higher for each positive charge and lower for each negative one, which can be 100% of them, and that isn't added. The few drawn atoms leave the zero of the shifts with a hole unsure by about 0.04 eV, or 8% of a shift of 0.5 eV. In five defects' cells, a cutoff of 600 eV or four k-points moved r²SCAN's shifts by at most 0.01 eV, or 2% of their mean size. Between gases, such shifts were within about 5% of those of PySCF with all electrons, though each metal had only two or three gases. No larger cell was tried, and no second code has repeated a film.", "lab_check": "Against hydroxyls' measured O 1s shifts in eight crystalline hydroxides and oxyhydroxides, r²SCAN's were 14% (0.16 eV) off on average, mostly too small, which passes our bar of 25%. LAK's and HSE06's were 12% off. In amorphous InGaZnO₄, ZnGa₂O₄ and ZnAl₂O₄, seven separations of O 1s from a metal's line, less the same in that metal's own oxide, were 92% (0.23 eV) off in r²SCAN, which misses that bar, though the sources themselves scatter by 0.1 to 0.3 eV. The shifts of metal–metal bonds in GaSe and InSe had the right sign and were 33% too small, but are too few for a test. No shift at a vacancy or a hydride was checked.", "series": "XPS shifts: pairs of H in oxygen vacancies in amorphous In₂O₃", "cell": {"name": "cell 6, site 162", "atoms_with_no_defect": "In72 O108", "side_Å": 13.45, "film's_density_g/cm³": 6.77}, "charge": "0", "hydrogen_is": "two H on metals", "metals_about_the_vacant_site_in_the_perfect_film": "In4", "atoms_within_4_Å_of_the_defect_or_described_below,_by_their_numbers_in_this_cell,_xyz_in_Å": "the vacant site: 0.02 0.30 0.34; H 179: 0.00 0.00 0.00; H 180: 2.68 -1.48 0.30; In 53: 1.57 -0.48 -0.90; In 31: 4.30 -0.55 0.69; In 18: -1.59 0.47 -1.19; In 17: -1.24 -1.14 1.72; O 120: 1.98 -2.28 -1.93; O 157: 2.71 1.03 0.20; O 92: 3.02 -3.85 1.19; O 130: 3.65 -1.14 2.68; O 81: 4.77 -1.14 -1.36; O 105: -2.43 -1.28 -0.05; O 100: 0.52 -2.13 1.93; O 151: -0.67 -0.65 -2.70; In 40: 1.74 1.98 1.90; In 59: 3.99 -3.06 -1.81; O 122: 1.06 0.39 3.15; O 90: -2.51 1.98 -0.03; O 112: -2.04 0.47 2.68; O 124: -0.69 2.23 -2.09; O 162: -0.13 2.64 2.46; In 43: 0.92 -4.08 1.30; O 132: 1.79 0.36 -2.81; In 22: 4.48 -3.18 2.68; In 0: 1.64 -1.55 3.61; O 93: 5.95 -2.00 1.40; O 144: -0.32 -3.54 -0.37; In 64: 0.92 -4.20 -1.95; In 50: -0.61 1.32 4.10; O 102: 5.81 0.81 1.11; O 170: 2.86 -4.95 -1.60", "atoms": [{"line": "O 1s of atom 157", "is": "the most changed O within 4 Å", "neighbours_(and_how_many_O_each_metal_has)": "In at 2.10 Å (5 O), In at 2.18 Å (5 O), In at 2.19 Å (3 O), In at 2.29 Å (5 O)", "from_the_defect_Å": 2.51, "in_the_perfect_film": "In at 2.16 Å (5 O), In at 2.17 Å (5 O), In at 2.21 Å (5 O), In at 2.22 Å (6 O)", "moved_from_there_Å": 0.34, "initial-state_shift_in_r²SCAN_eV": 0.3, "of_which_the_change_from_the_perfect_film_eV": -0.43, "shift_with_the_hole_eV": {"r²SCAN": 0.22, "LAK": 0.23, "HSE06": 0.22}}, {"line": "In 3d of atom 53", "is": "the nearest metal to an H on metal", "neighbours": "O at 2.10, 2.11 and 2.19 Å; H at 1.87 and 1.91 Å; nearest metal In at 3.16 Å", "from_the_defect_Å": 1.87, "in_the_perfect_film": "O at 2.06, 2.06, 2.06, 2.21 and 2.36 Å; nearest metal In at 3.10 Å", "moved_from_there_Å": 0.37, "initial-state_shift_in_r²SCAN_eV": 0.57, "of_which_the_change_from_the_perfect_film_eV": 0.21, "shift_with_the_hole_eV": {"r²SCAN": 0.24, "LAK": 0.2, "HSE06": 0.26}}, {"line": "In 3d of atom 31", "is": "the nearest metal to an H on metal", "neighbours": "O at 2.07, 2.18, 2.18, 2.29 and 2.31 Å; H at 1.91 Å; nearest metal In at 3.16 Å", "from_the_defect_Å": 1.91, "in_the_perfect_film": "O at 2.06, 2.11, 2.13, 2.17 and 2.26 Å; nearest metal In at 3.22 Å", "moved_from_there_Å": 0.12, "initial-state_shift_in_r²SCAN_eV": 0.02, "of_which_the_change_from_the_perfect_film_eV": -0.25, "shift_with_the_hole_eV": {"r²SCAN": -0.14, "LAK": -0.16, "HSE06": -0.16}}], "other_atoms_within_4_Å": {"columns": "the atom (and its neighbours), its distance from the defect in Å, its initial-state shift in r²SCAN, and the change in that from the perfect film, in eV", "rows": ["In 18 (5 O and 1 H, was 6 O) 2.04 0.26 0.18", "In 17 (4 O and 1 H, was 5 O) 2.36 0.32 0.45", "O 120 (In4) 2.46 0.08 -0.41", "O 92 (In3) 2.56 -0.15 -0.14", "O 130 (In4) 2.59 -0.12 -0.30", "O 81 (In3) 2.68 0.04 -0.29", "O 105 (In4) 2.75 0.82 0.37", "O 100 (In3) 2.79 -0.19 0.30", "O 151 (In3, was In4) 2.86 -0.37 -0.11", "In 40 (5 O, was 6 O) 2.87 -0.07 -0.04", "In 59 (5 O) 2.94 0.24 -0.03", "O 122 (In3) 3.00 -0.62 0.01", "O 90 (In3, was In4) 3.06 0.08 -0.21", "O 112 (In4) 3.12 -0.13 0.21", "O 124 (In4) 3.14 0.19 -0.01", "O 162 (In3) 3.17 -0.53 0.16", "In 43 (5 O) 3.30 -0.02 0.09", "O 132 (In4) 3.35 -0.28 -0.12", "In 22 (6 O) 3.44 0.21 -0.11", "In 0 (6 O) 3.48 -0.41 0.08", "O 93 (In4) 3.49 0.12 -0.16", "O 144 (In3) 3.57 -0.05 -0.09", "In 64 (5 O) 3.94 0.12 -0.13", "In 50 (6 O) 3.95 -0.41 0.16", "O 102 (In3) 3.96 -0.37 -0.16", "O 170 (In4) 3.96 -0.11 -0.03"]}, "initial-state_shifts_in_r²SCAN_of_the_cell's_107_O": {"mean_change_from_the_perfect_film_of_the_18_within_4_Å_eV": -0.08, "greatest_eV": {"here": 0.82, "at_the_same_sites_in_the_perfect_film": 0.74}, "number_over_+0.8_eV": {"here": 1, "at_the_same_sites_in_the_perfect_film": 0}}, "mean_seconds_for_one_hole_on_16_vCPUs,_with_the_last_two_starting_from_r²SCAN's_orbitals": {"the start in PBEsol": 311, "r²SCAN": 459, "LAK": 602, "HSE06": 2494}, "run_times": ["r²SCAN ground state, with core levels and field gradients, in VASP, 2 runs (180 to 181 atoms): 550 to 645 s each on 16 vCPUs (AMD EPYC).", "single points with a core hole in r²SCAN, then LAK, then HSE06, in VASP, 3 runs (181 atoms): 3,491 to 4,590 s each on 16 vCPUs (AMD EPYC, Intel Xeon).", "LAK ground state, with core levels and field gradients, in VASP (181 atoms): 710 s on 16 vCPUs (Intel Xeon).", "HSE06 ground state, with core levels and field gradients, in VASP (181 atoms): 3,722 s on 16 vCPUs (AMD EPYC)."]}